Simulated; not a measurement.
{"formula": "InCr(BF4)F2", "space_group": "P1", "property": "surface energy and band edges", "of": {"face": "(1 0 -1)", "terminations": ["F, with CrF at 0.13 Å beneath it as cut", "F, with F at 0.76 Å and B at 1.12 Å beneath it as cut"]}, "method": {"name": "r²SCAN+U (U = 1 eV on Cr) on a slab", "program": "dft"}, "notes": ["The cut breaks 2.7 Cr–F (2.07 Å) bonds per nm², besides 2.7 In–F (2.61 Å) contacts, for the two new faces together.", "The slab's two sides differ, so its energy and stress are their means, and any pair of numbers is in the order of the terminations.", "With a U, the d or f electrons at a face may have several states, and no other was sought.", "The slab is bare and stoichiometric. A learned potential (PET-OMat) chose its cut.", "The remaining notes are on the crystal's structure and ground state.", "In our tests on five chlorides and bromides, the gap in r²SCAN with a U was up to 1.5 eV too narrow. We have tested no fluoride, whose gap may be several eV too narrow.", "r²SCAN+U can choose the wrong magnetic order, or give one to a crystal that really has none."], "caution": "Some of these results are doubtful; see the notes after them.", "values": {"mean_surface_energy_J_per_m2": null, "ionisation_energy_eV": null, "electron_affinity_eV": null}, "structure": {"cell": {"a": 4.822, "b": 5.489, "c": 5.922, "alpha": 96.1, "beta": 100.01, "gamma": 104.5}, "sites": [["In", "1a", 0, 0, 0], ["Cr", "1a", 0.2692, 0.7944, 0.6004], ["B", "1a", 0.6797, 0.3293, 0.461], ["F", "1a", 0.0164, 0.8353, 0.3279], ["F", "1a", 0.459, 0.4487, 0.4368], ["F", "1a", 0.5255, 0.7656, 0.8785], ["F", "1a", 0.5902, 0.1038, 0.5623], ["F", "1a", 0.7515, 0.2659, 0.2523], ["F", "1a", 0.9331, 0.4835, 0.6244]], "relaxed_in": "r²SCAN+U (U = 1 eV on Cr)", "starting_structure": "a calculated one from the Alexandria database", "slab": {"atoms": 45, "thickness_A": 20.0, "surface_cell": {"a": 5.49, "b": 6.96, "gamma": 105.3}}}, "ground_state": {"method": "r²SCAN+U", "program": "dft", "energy_above_hull_meV_per_atom": 92, "magnetic_order": "ferromagnetic", "kind_of_order_is_decided_in_this_method": false}, "notes_on_the_results": {"notes": ["As cut, the slab has an electric field inside, from a polar cut or from charge that passes between its sides, and it wasn't relaxed. Another termination of this face needn't have one. Such a field tilts a slab's levels, and makes its energy depend on its thickness. So its figures are unreliable, and none is given as a value.", "The remaining notes are on the crystal's structure and ground state.", "The lowest calculated mixture of competing phases rests on the fitted energy of Cr, with which that metal's compounds are usually off by 0.1 eV for each of its atoms, and seldom by over 0.3. Alloys and other metal-rich compounds of Cr are left out in r²SCAN+U, and one of them might lower the mixture.", "The magnetic order is undecided, since the lowest states are too close to rank with confidence.", "The gap depends on the order: in r²SCAN+U and on the same k-points, another state, with opposed spins and no net moment, has a gap that is 0.15 eV wider."], "on_the_method": {"known_error": "None applies, since it gives no value."}}, "run_times": {"this_property": ["The learned potential PET-OMat, first guess at the structure, which DFT may not use (9 atoms): 11 s on 4 vCPUs (Intel Xeon).", "The learned potential PET-OMat, screening and relaxations of candidate slabs, 6 runs (at most 96 atoms): from 1.8 min (1 face) to 7.5 min (12 faces) on 16 vCPUs (AMD EPYC), summing to 18 min.", "r²SCAN+U single point, 22 runs (spin-polarised): from 13 s (18 atoms, 60 k-points) to 18 min (54 atoms, 63 k-points, cell with vacuum) on 16 vCPUs (AMD EPYC), summing to 84 min.", "r²SCAN+U single point, 4 runs (9 atoms, spin-polarised): from 17 s (72 k-points) to 25 s (96 k-points) on 4 vCPUs (AMD EPYC), summing to 87 s.", "r²SCAN+U single point with band energies (9 atoms, 60 k-points, bands at 1 k-point, spin-polarised): 19 s on 4 vCPUs (AMD EPYC).", "HSE06 single point with band energies (9 atoms, 60 k-points, bands at 5 k-points, spin-polarised): 21 s on 16 vCPUs (AMD EPYC).", "Together these used 28 vCPU-hours.", "These runs were for 7 cuts of its faces together."]}}